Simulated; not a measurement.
{"formula": "BaCO3", "space_group": "Pmmn", "property": "pair of antisites", "of": {"defect": "C and O on each other's sites", "charge": 0}, "method": {"name": "r²SCAN supercell, relaxed in a fixed cell", "program": "dft", "known_error": "It wasn't checked against measurement; in our tests larger cells changed it by up to 0.52 eV, and may change it by more where the two atoms aren't neighbours or leave their sites."}, "notes": ["Two nearby atoms of unlike elements, from among C and O, were exchanged in a supercell of 80 atoms that repeats every 10.8 Å, and all atoms were relaxed in the fixed cell.", "Only the neutral defect was calculated, though in a crystal with a gap a charged one may cost less.", "An element's sites are numbered in the order in which the structure lists them.", "The remaining notes are on the crystal's structure and ground state.", "The gap in r²SCAN is typically 20 to 30% too narrow, by our tests."], "values": {"energy_to_exchange_two_nearby_atoms_eV": 9.71}, "structure": {"origin_choice": 2, "cell": {"a": 5.188, "b": 5.539, "c": 4.627}, "sites": [["Ba", "2a", 0.25, 0.25, 0.1226], ["C", "2b", 0.25, 0.75, 0.4952], ["O", "2b", 0.25, 0.75, 0.216], ["O", "4e", 0.25, 0.5486, 0.6342]], "relaxed_in": "r²SCAN", "starting_structure": "a calculated one from the Materials Cloud three-dimensional crystals database, as copied in the data set Massive Atomic Diversity"}, "ground_state": {"method": "r²SCAN", "program": "dft", "energy_above_hull_meV_per_atom": 47, "magnetic_order": "none"}, "notes_on_the_results": {"notes": ["The cheapest pair that stays exchanged is C–O1 (1.29 Å), whose exchange takes 9.71 eV.", "The mean distance to the atoms that were nearest to each site goes from 1.29 to 1.79 Å with O on C's site (1 C and 2 O, which end at 1.12 to 2.12 Å) and from 1.29 to 1.12 Å with C on O1's site (1 O). Those atoms are each site's nearest before the swap, and needn't be so afterwards. The distances that shorten by 0.4 Å or more, to under 3.6 Å, are 2 O–O from 3.31 to 2.70 Å. In all, 2 O move by 0.7 Å.", "It has a moment of 2.00 μB. The crystal's gap in r²SCAN is 5.22 eV, and the swap leaves 1.0 empty states in it, about 1.6 eV above the valence band, and 1.0 empty states in it, about 2.1 eV above the valence band, and 2.0 empty states in it, about 2.7 eV above the valence band, and 1.0 empty states in it, about 3.1 eV above the valence band, and 1.0 empty states in it, about 3.7 eV above the valence band.", "One Ba lies 6.6 Å away, about as far as the supercell reaches, yet its bond to one O, which is 4.0 Å from the defect, goes from 3.03 to 2.80 Å. So the distortion may be that of the defect and its copies together, and a lone one's may differ. A learned potential (PET-OMat) gave DFT its first guesses, and found no other low minimum by pushing the atoms around this pair, leaving aside any in which it goes back. Also relaxed: C–O2 (3.13 Å) from its first guess, 5.25 eV higher; C–O2 (3.13 Å) from a pushed guess, 5.28 eV higher. C–O2 (1.29 Å) doesn't count, since on relaxing one of the two atoms goes back to its own site. The relaxation kept any symmetry that the pair has, which may be all that stops its atoms from going back.", "The remaining notes are on the crystal's structure and ground state.", "The crystal lies 47 meV per atom above another structure of this formula, a measured one (COD 9013804) in space group Pnma."]}, "run_times": {"this_property": ["The learned potential PET-OMat, relaxations of a supercell with an antisite pair, 2 runs (80 atoms): 2.9 min (1 defect position) and 3.7 min (2 defect positions) on 16 vCPUs (AMD EPYC).", "r²SCAN relaxation in a fixed cell, 9 runs (80 atoms, 9 k-points): from 24 s (9 steps) to 4.5 min (52 steps) on 16 vCPUs, summing to 13 min.", "r²SCAN single point, 11 runs (80 atoms, spin-polarised): from 17 s (9 k-points) to 1.9 min (16 k-points) on 16 vCPUs, summing to 11 min.", "r²SCAN single point, 2 runs (10 atoms): 8 s (72 k-points) and 10 s (128 k-points) on 4 vCPUs (Intel Xeon).", "Together these used 8.4 vCPU-hours.", "Its runs, timed or not, include those on the perfect crystal."]}}